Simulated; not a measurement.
{"formula": "MoIr3", "space_group": "P6_3/mmc", "property": "Raman spectrum", "method": {"name": "harmonic modes at Γ, from force constants by perturbation theory in r²SCAN", "program": "The DFT code, with our own scripts for the modes and their symmetries", "known_error": "In our tests on 8 metals, half of 23 measured Raman lines were met within 2.1%, but three were 13 to 15% off."}, "notes": ["The lines' areas aren't calculated.", "The k-points can move a metal's low modes far: in our tests a denser mesh raised one by half in one metal, and made a large imaginary one real in another.", "The values leave out spin–orbit coupling."], "caution": "Some of these results are doubtful; see the notes after them.", "values": {"lines_allowed_by_symmetry": 5, "strongest_line_cm-1": null, "strongest_line_percent_of_area": null, "strongest_line_efficiency_1e-9_per_cm_per_sr": null, "total_efficiency_1e-9_per_cm_per_sr": null, "lines": [{"frequency_cm-1": 123, "symmetry": "E2g", "kinetic_energy_and_motion": "Ir 88%"}, {"frequency_cm-1": 138, "symmetry": "E1g", "kinetic_energy_and_motion": "Ir 100%"}, {"frequency_cm-1": 163, "symmetry": "E2g", "kinetic_energy_and_motion": "Ir 85%"}, {"frequency_cm-1": 194, "symmetry": "A1g", "kinetic_energy_and_motion": "Ir 100%"}, {"frequency_cm-1": 208, "symmetry": "E2g", "kinetic_energy_and_motion": "Mo 73%, Ir 27%"}], "optical_modes_by_where_symmetry_allows_them": {"Raman": "A1g + E1g + 3E2g", "infrared": "A2u + 2E1u", "neither Raman nor infrared": "A2g + 2B1g + B1u + B2u + E2u"}}, "structure": {"cell": {"a": 5.502, "c": 4.387}, "sites": [["Mo", "2c", "1/3", "2/3", 0.25], ["Ir", "6h", 0.8336, 0.6672, 0.25]], "relaxed_in": "r²SCAN", "starting_structure": "a measured one from the Crystallography Open Database"}, "ground_state": {"method": "r²SCAN", "program": "dft", "energy_above_hull_meV_per_atom": 0, "magnetic_order": "none"}, "notes_on_the_results": {"notes": ["In r²SCAN the crystal has no gap, so any laser would be in resonance.", "A separate calculation of its harmonic spectrum, by frozen waves, found no imaginary mode at its own wavevectors."]}, "run_times": {"this_property": ["r²SCAN DFPT Γ-point phonons with their ground state (8 atoms, 891 k-points): 6.5 min on 16 vCPUs (AMD EPYC)."]}}